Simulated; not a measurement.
{"formula": "CoNb3Se8", "space_group": "Pmm2", "property": "relaxed structure and formation energy", "method": {"name": "r²SCAN+rVV10", "program": "dft", "known_error": "On layered crystals in our tests, it missed measured formation enthalpies by 0.08 eV per atom and volumes by 1.9% on average. Its competing phases and elements may have used any of our builds. Put on one zero, their energies agreed within 0.13 meV per atom in nine of ten, but about one magnetic run in fifty ended in another state."}, "notes": ["A learned potential took the relaxation's first steps, and DFT finished it. No distortion of lower symmetry was looked for, except any that an order of spins or orbitals brings, so the crystal may be unstable against one.", "The hull is built from a list of measured and predicted phases of these elements, in the same method. Most of those were relaxed by a learned potential and then loosely by DFT, which in a few left the potential's cell as it was.", "In our tests the cohesive energies of 22 transition metals missed by 0.4 eV per atom on average, and a compound carries its elements' errors in proportion.", "The states at the Fermi level are averaged over about 0.1 eV.", "A label such as Co1 counts that element's sites, in the structure's order.", "The formation energy is relative to ferromagnetic fcc Co (lower in r²SCAN+rVV10 than its usual form), bcc Nb and trigonal Se.", "Without a U, r²SCAN+rVV10 can turn an insulating sulfide or selenide with moments into a metal, as r²SCAN did GaV₄S₈ in our tests, though most such metals had no gap in HSE06 either.", "r²SCAN+rVV10 can give a metal moments that are too large, or that the real one lacks, and can choose the wrong order."], "caution": "Some of these results are doubtful; see the notes after them.", "values": {"formation_energy_eV_per_atom": -0.791, "energy_above_hull_meV_per_atom": 57, "cohesive_energy_eV_per_atom": 4.7, "band_gap_eV": 0.0, "states_at_fermi_level_per_eV_per_atom": 0.44, "unenhanced_sommerfeld_coefficient_mJ_per_K2_per_mol_of_atoms": 1.03, "density_g_per_cm3": 6.29, "volume_Å3_per_atom": 21.32, "magnetic_order": "ferrimagnetic", "kind_of_order_is_decided_in_this_method": false, "net_moment_μB_per_formula_unit": 1.82, "dimensions_of_bonding": 2, "is_polar": true, "nearest_neighbours_Å": {"Co–Se": 2.35, "Nb–Se": 2.59}, "neighbours": {"Co1 and Co2": "6 Se at 2.35 to 2.43 Å [distorted CoSe₆ trigonal prism]", "Nb1, Nb2, Nb3 and Nb4": "6 Se at 2.59 to 2.61 Å and 6 Nb at 3.46 to 3.47 Å [NbSe₆ trigonal prism]", "Se1": "3 Co (1 at 2.35 and 2 at 2.37 Å) and 1 Se at 2.77 Å", "Se2, Se3, Se4, Se6, Se7 and Se8": "3 Nb at 2.59 to 2.61 Å", "Se5": "3 Co (1 at 2.42 and 2 at 2.43 Å) and 1 Se at 2.47 Å"}, "shortest_distances_of_other_pairs_Å": {"Co–Co": 3.24}, "lowest_mixture_of_other_formulas": [{"formula": "NbSe2", "space_group": "P6_3/mmc", "share_of_atoms": 0.75, "formation_energy_eV_per_atom": -1.009, "structure_is_from": "the Materials Project"}, {"formula": "CoSe2", "space_group": "Pnnm", "share_of_atoms": 0.25, "formation_energy_eV_per_atom": -0.363, "structure_is_from": "the Materials Project"}], "energy_above_that_mixture_meV_per_atom": 57}, "structure": {"cell": {"a": 3.467, "b": 24.591, "c": 6}, "sites": [["Co", "1a", 0, 0, 0], ["Co", "1c", 0.5, 0, 0.4562], ["Nb", "1b", 0, 0.5, 0.3118], ["Nb", "1d", 0.5, 0.5, 0.8118], ["Nb", "2g", 0, 0.2413, 0.3114], ["Nb", "2h", 0.5, 0.2415, 0.8117], ["Se", "2g", 0, 0.0563, 0.3164], ["Se", "2g", 0, 0.1732, 0.6457], ["Se", "2g", 0, 0.3087, 0.6447], ["Se", "2g", 0, 0.4322, 0.9784], ["Se", "2h", 0.5, 0.0501, 0.8037], ["Se", "2h", 0.5, 0.1732, 0.1443], ["Se", "2h", 0.5, 0.3086, 0.1452], ["Se", "2h", 0.5, 0.4322, 0.4784]], "relaxed_in": "r²SCAN+rVV10", "before_relaxation": {"source": "a calculated one, made by putting other elements into a structure from the Materials Project or the Crystallography Open Database and relaxing it with the learned potential PET-OMat", "space_group": "P-6m2", "cell": {"a": 3.477, "c": 25.721}, "sites": [["Co", "1a", 0, 0, 0], ["Nb", "1d", "1/3", "2/3", 0.5], ["Nb", "2h", "1/3", "2/3", 0.2325], ["Se", "2g", 0, 0, 0.4344], ["Se", "2h", "1/3", "2/3", 0.0515], ["Se", "2i", "2/3", "1/3", 0.167], ["Se", "2i", "2/3", "1/3", 0.298]]}}, "notes_on_the_results": {"notes": ["The crystal's relaxation began in space group P-6m2 with 12 atoms in the primitive cell, and didn't keep that symmetry.", "Through its 6 Se, each Co shares edges with 6 Co. Through its 6 Se, each Nb shares edges with 6 Nb.", "The strongest bonds, judged by their lengths, form layers, and the shortest contact between those is Se–Se at 3.49 Å.", "Another structure of this formula, one built by analogy in space group Cc, lies 22 meV per atom above the crystal.", "The magnetic order is undecided, since the lowest states are too close to rank with confidence."]}, "run_times": {"relaxation_and_ground_state": ["r²SCAN+rVV10 single point, 8 runs (12 atoms): from 13 s (200 k-points, light settings) to 96 s (200 k-points, spin-polarised, light settings) on 4 vCPUs, summing to 6.8 min.", "r²SCAN+rVV10 single point, 10 runs (24 atoms, 100 k-points, spin-polarised, light settings): 33 s to 2.6 min each on 16 vCPUs, summing to 11 min.", "r²SCAN+rVV10 relaxation, 2 runs (12 atoms, spin-polarised): 2.1 min (392 k-points, 4 steps) and 10 min (242 k-points, 7 steps) on 4 vCPUs.", "r²SCAN+rVV10 relaxation, 10 runs (spin-polarised): from 35 s (12 atoms, 392 k-points, 4 steps) to 17 min (24 atoms, 196 k-points, 8 steps) on 16 vCPUs, summing to 35 min.", "r²SCAN+rVV10 relaxation, 2 runs (24 atoms, spin-polarised): 13 s (196 k-points, 5 steps) and 13 s (80 k-points, 8 steps) on one H100 GPU.", "r²SCAN+rVV10 single point (12 atoms, 200 k-points, spin-polarised, light settings): 39 s on 4 vCPUs (AMD EPYC).", "r²SCAN+rVV10 single point, 3 runs (12 atoms, 200 k-points, spin-polarised, light settings): 17 to 36 s each on 16 vCPUs (AMD EPYC), summing to 89 s.", "r²SCAN+rVV10 single point (12 atoms, 200 k-points, spin-polarised, light settings): 25 s on one H100 GPU.", "r²SCAN+rVV10 relaxation, with its SCF unconverged (24 atoms, 80 k-points, spin-polarised, 2 steps): 16 min on 16 vCPUs (AMD EPYC).", "r²SCAN+rVV10 relaxation (24 atoms, 80 k-points, spin-polarised, 9 steps): 14 min on one H100 GPU.", "r²SCAN+rVV10 single point with band energies (24 atoms, 196 k-points, bands at 106 k-points, spin-polarised): 8.0 min on 16 vCPUs (Intel Xeon).", "Together these used 20 vCPU-hours and 15 min of an H100."]}}